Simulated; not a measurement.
{"formula": "Sr3CaBr6Cl2", "space_group": "C2/m", "property": "band gap", "method": {"name": "HSE06, without phonons or spin–orbit coupling, but for the values that name the coupling", "program": "dft"}, "structure": {"cell": {"a": 14.937, "b": 8.74, "c": 6.344, "beta": 93.5}, "sites": [["Sr", "2a", 0, 0, 0], ["Sr", "4f", 0.25, 0.25, 0.5], ["Ca", "2d", 0, 0.5, 0.5], ["Br", "4i", 0.3461, 0, 0.7518], ["Br", "8j", 0.0847, 0.2583, 0.7543], ["Cl", "4i", 0.1673, 0, 0.2595]], "relaxed_in": "r²SCAN+rVV10", "starting_structure": "a calculated one from the Alexandria database"}, "values": {"band_gap_eV": 5.79, "gap_type": "direct", "valence_top_at": "Γ", "conduction_bottom_at": "Γ", "least_direct_gap_eV": 5.79, "band_gap_with_spin_orbit_eV": 5.71}, "ground_state": {"method": "r²SCAN+rVV10", "program": "dft", "energy_above_hull_meV_per_atom": 76, "band_gap_eV": 5.17, "magnetic_order": "none"}, "notes_on_the_results": {"notes": ["The gap with spin–orbit coupling is HSE06's, less the 0.08 eV that the coupling takes from the gap in r²SCAN on this structure."], "on_the_method": {"known_error": "In our tests on ten ionic halides to which it gave 4 to 6 eV, HSE06 was 1.1 to 2.6 eV narrower than the measured band gap."}}, "run_times": {"this_property": ["HSE06 single point with band energies (12 atoms, 18 k-points, bands at 5 k-points): 15 s on 16 vCPUs (Intel Xeon).", "r²SCAN single point, 2 runs (12 atoms): 9 s (24 k-points) and 18 s (96 k-points) on 4 vCPUs (Intel Xeon).", "r²SCAN single point with band energies (12 atoms, 24 k-points, bands at 78 k-points): 13 s on 16 vCPUs (Intel Xeon).", "r²SCAN single point with band energies (12 atoms, 24 k-points, bands at 5 k-points): 11 s on 4 vCPUs (Intel Xeon).", "r²SCAN+SOC single point with band energies (12 atoms, 24 k-points, with a search for the band edges over many further k-points): 13 s on 16 vCPUs (Intel Xeon).", "Together these used 13 vCPU-minutes.", "Of these, the runs added for a study of the band edges with spin–orbit coupling (methods run: r²SCAN, r²SCAN+SOC) used 9.5 vCPU-minutes.", "A calculation may also rest on runs that weren't added for it."]}}